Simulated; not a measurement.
{"formula": "C5H6N2O4", "space_group": "C2/c", "property": "Bader charges", "method": {"name": "r²SCAN+rVV10, with Bader's analysis of the density", "program": "our DFT code", "known_error": "In our tests on over 100 crystals, our DFT code's and VASP's mean charges of an element differed by 0.01 e in the median, and by about 0.3 e at most, in perchlorates, where our DFT code's match a calculation with all the electrons."}, "notes": ["Sites are numbered by element in the order of the structure's list, and are given only where an element's atoms differ by 0.05 e or more.", "A Bader charge is not an oxidation state: in a salt it's usually smaller, and in an alloy it also counts how the atoms share the space.", "Our own script averages the atoms' charges, and gives any maximum of the density on a bond between two like atoms of a non-metal or metalloid to those atoms.", "The remaining notes are on the crystal's structure and ground state.", "In a crystal of molecules, the gap in r²SCAN+rVV10 was typically 35 to 45% narrower than by G₀W₀ in our tests."], "values": {"mean_charges_e": {"C": 0.08, "H": 0.13, "O": -0.49, "N": 0.41}, "charges_of_unlike_sites_e": {"C1": -0.05, "C2": -0.04, "C3": 0.25, "H1": 0.1, "H2": 0.09, "H3": 0.18}, "mean_basin_volumes_Å3": {"C": 8.9, "H": 5.5, "O": 15.9, "N": 6.7}}, "structure": {"cell": {"a": 11.194, "b": 5.846, "c": 9.789, "beta": 105.45}, "sites": [["C", "4e", 0, 0.1409, 0.25], ["C", "8f", 0.0252, 0.0754, 0.8302], ["C", "8f", 0.0653, 0.3551, 0.2398], ["H", "8f", 0.0371, 0.1221, 0.6067], ["H", "8f", 0.1224, 0.115, 0.8744], ["H", "8f", 0.0806, 0.4119, 0.1408], ["O", "8f", 0.1485, 0.4056, 0.4811], ["O", "8f", 0.2523, 0.4722, 0.8378], ["N", "8f", 0.1626, 0.4348, 0.3624]], "relaxed_in": "r²SCAN+rVV10", "starting_structure": "a measured one from the Crystallography Open Database"}, "ground_state": {"method": "r²SCAN+rVV10", "program": "our DFT code", "energy_above_hull_meV_per_atom": 679, "magnetic_order": "none"}, "notes_on_the_results": {"notes": ["The remaining notes are on the crystal's structure and ground state.", "Its volume ends 9% smaller than in the measured structure from which it began. The calculation leaves out thermal and zero-point expansion.", "Another structure of this formula, a measured one (COD 2014996) in space group Pnma, made of separate C₅H₆O₄N₂ molecules whose atoms are bonded differently, lies 516 meV per atom below the crystal."]}, "run_times": {"this_property": ["Our DFT code, r²SCAN+rVV10 single point with Bader charges (34 atoms, 144 k-points): 20 s on 16 vCPUs (Intel Xeon)."]}}